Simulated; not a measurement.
{"series": "A molecule parts over two of the surface's atoms (the proton's relay: H₂O; the surface: GaN(10-10), with one NH₂ on each top Ga and one H on each top N; the atoms to which its halves are drawn: Ga and NH₂)", "what_changes": "the etchant", "about": "These values are gathered from the members' own records, and the series may have further members that aren't given here. A pair of members is compared in the methods that have both. The methods disagree on it if two put it in opposite orders, each by more than any stated margin, and it's otherwise too close to tell if one is within that margin. Signs are counted likewise. A percentage is null where the mean size is within the margin. Agreement between methods doesn't show that they're right.", "quantities": [{"quantity": "the adsorption energy, in eV", "methods_and_checks": ["Plane-wave PAW DFT on slabs in VASP 6.6.1, with no zero-point terms. A learned potential proposed the structures, r²SCAN+rVV10 converged them, and any other method is a single point on those. This sort of step hasn't been checked against measurements. Where 17 saddles from the same search were set against experiments, mostly for small molecules on silicon and metals, r²SCAN+rVV10's energy from the gas was off by 0.38 eV on average (70% of their mean size), and too low in 16. These checks, and any counts of repeated searches, are from calculations in our DFT code, another code. The quickest 26 of 28 steps that were searched afresh in both codes had the same sort of outcome, though in one a search found only a part of the path. Their r²SCAN+rVV10 barriers and other energies differed by a mean 0.018 eV (under 2%), and by at most 0.05 eV but for two reaction energies (0.13 and 0.28 eV), whose searches probably found different products. The other 2 weren't compared. RPBE has no dispersion term, so can put a state that dispersion binds, as it does a large adsorbed molecule, far too high. The methods' agreement is therefore also counted without it."], "members": [{"member": "HCl", "note": "Its own record lists a doubt. Its path starts with one bond already parted, for which no saddle was located.", "r²SCAN+rVV10": -1.12, "HSE06-D3(BJ)": -1.06, "rev-vdW-DF2": -1.01, "RPBE": -0.33}, {"member": "HF", "r²SCAN+rVV10": -1.56, "HSE06-D3(BJ)": -1.45, "rev-vdW-DF2": -1.44, "RPBE": -0.76}], "agreement": {"margin": 0.03, "all methods but RPBE": {"on_each_member's_sign": {"agree": 2, "disagree": 0}, "on_each_pair's_order": {"agree": 1, "disagree": 0}}, "all methods": {"on_each_member's_sign": {"agree": 2, "disagree": 0}, "on_each_pair's_order": {"agree": 1, "disagree": 0}}, "HSE06-D3(BJ) against r²SCAN+rVV10": {"on_each_member's_sign": {"agree": 2, "disagree": 0}, "on_each_pair's_order": {"agree": 1, "disagree": 0}, "mean_difference": 0.085, "mean_absolute_difference_as_percent_of_the_mean_size": 6.3, "mean_absolute_difference_in_changes_between_members_as_percent_of_their_mean_size": 11.4}, "rev-vdW-DF2 against r²SCAN+rVV10": {"on_each_member's_sign": {"agree": 2, "disagree": 0}, "on_each_pair's_order": {"agree": 1, "disagree": 0}, "mean_difference": 0.115, "mean_absolute_difference_as_percent_of_the_mean_size": 8.6, "mean_absolute_difference_in_changes_between_members_as_percent_of_their_mean_size": 2.3}, "RPBE against r²SCAN+rVV10": {"on_each_member's_sign": {"agree": 2, "disagree": 0}, "on_each_pair's_order": {"agree": 1, "disagree": 0}, "mean_difference": 0.795, "mean_absolute_difference_as_percent_of_the_mean_size": 59.3, "mean_absolute_difference_in_changes_between_members_as_percent_of_their_mean_size": 2.3}}}, {"quantity": "the reaction energy, in eV", "methods_and_checks": ["Plane-wave PAW DFT on slabs in VASP 6.6.1, with no zero-point terms. A learned potential proposed the structures, r²SCAN+rVV10 converged them, and any other method is a single point on those. This sort of step hasn't been checked against measurements. Where 17 saddles from the same search were set against experiments, mostly for small molecules on silicon and metals, r²SCAN+rVV10's energy from the gas was off by 0.38 eV on average (70% of their mean size), and too low in 16. These checks, and any counts of repeated searches, are from calculations in our DFT code, another code. The quickest 26 of 28 steps that were searched afresh in both codes had the same sort of outcome, though in one a search found only a part of the path. Their r²SCAN+rVV10 barriers and other energies differed by a mean 0.018 eV (under 2%), and by at most 0.05 eV but for two reaction energies (0.13 and 0.28 eV), whose searches probably found different products. The other 2 weren't compared. RPBE has no dispersion term, so can put a state that dispersion binds, as it does a large adsorbed molecule, far too high. The methods' agreement is therefore also counted without it."], "members": [{"member": "HCl", "note": "Its own record lists a doubt.", "r²SCAN+rVV10": -1.14, "HSE06-D3(BJ)": -1.2, "rev-vdW-DF2": -1.09, "RPBE": -1.06}, {"member": "HF", "note": "It's to the lowest product found. The path's own is -0.78 eV in r²SCAN+rVV10.", "r²SCAN+rVV10": -0.94, "HSE06-D3(BJ)": -0.84, "rev-vdW-DF2": -0.9, "RPBE": -1.08}], "agreement": {"margin": 0.03, "all methods but RPBE": {"on_each_member's_sign": {"agree": 2, "disagree": 0}, "on_each_pair's_order": {"agree": 1, "disagree": 0}}, "all methods": {"on_each_member's_sign": {"agree": 2, "disagree": 0}, "on_each_pair's_order": {"agree": 0, "disagree": 0, "too_close_to_tell": 1}}, "HSE06-D3(BJ) against r²SCAN+rVV10": {"on_each_member's_sign": {"agree": 2, "disagree": 0}, "on_each_pair's_order": {"agree": 1, "disagree": 0}, "mean_difference": 0.02, "mean_absolute_difference_as_percent_of_the_mean_size": 7.7, "mean_absolute_difference_in_changes_between_members_as_percent_of_their_mean_size": 80.0}, "rev-vdW-DF2 against r²SCAN+rVV10": {"on_each_member's_sign": {"agree": 2, "disagree": 0}, "on_each_pair's_order": {"agree": 1, "disagree": 0}, "mean_difference": 0.045, "mean_absolute_difference_as_percent_of_the_mean_size": 4.3, "mean_absolute_difference_in_changes_between_members_as_percent_of_their_mean_size": 5.0}, "RPBE against r²SCAN+rVV10": {"on_each_member's_sign": {"agree": 2, "disagree": 0}, "on_each_pair's_order": {"agree": 0, "disagree": 0, "too_close_to_tell": 1}, "mean_difference": -0.03, "mean_absolute_difference_as_percent_of_the_mean_size": 10.6, "mean_absolute_difference_in_changes_between_members_as_percent_of_their_mean_size": 110.0}}}]}